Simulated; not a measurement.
{"material": "amorphous Ge₁₅Se₈₅", "family": "infrared chalcogenide glasses", "design": {"base": "Se", "second": "Ge", "second_percent": 15, "third": null, "third_percent": 0, "fourth": null, "fourth_percent": 0}, "nominal_atomic_percent": {"Ge": 15.0, "Se": 85.0}, "method": "One cell of this glass, which learned potentials quenched from the melt and DFT then relaxed. One cell's values scatter about the glass's. The melts were cooled under a load, which was chosen to bring six trial glasses near their measured densities. So fast a quench leaves more disorder than a real glass has, and the composition may really crystallise or unmix. VASP then calculated the cells in r²SCAN+rVV10 at one k-point, without spin. A cell counts as relaxed if no force is over 0.15 eV/Å. A learned potential proposes how the ions follow a strain or a field, and directions in which it slides are pinned. That can leave one cell's modulus a fifth too high. The moduli are Voigt's averages, an upper bound. Neighbours are counted within 0.4 Å of the sum of their covalent radii but not across four-membered rings, and their means are over the atoms. The mean bond length averages each kind of bond's median. The formation energy is from the elements' crystals and molecules, whose runs had their own cutoff and k-meshes, with no correction. The electrons' responses are plain r²SCAN's. The spectrum is of independent electrons on a finer mesh, with the empty bands raised by HSE06's shift. Tauc's line is fitted where α is 100,000 to 400,000 per cm. The index is at 1550 nm, from that spectrum alone. The index leaves out the defects' absorption, below the Tauc gap or under 0.25 eV in r²SCAN. A nearly gapless cell's index can be a fifth from the others'.", "check_against_measurements": {"summary": "Against measurements on chalcogenide films and glasses, this method's mean error, and its root-mean-square error in a change, were: density 3% low and 4% (32 cases, and 1 with no value); Young's modulus 14% low and 20% (32 cases); index 7% high and 11% (18 cases); dielectric constant κ 4% high and 24% (8 cases, and 2 with no value); Tauc gap 22% low and 29% (27 cases). Over amorphous materials of all sorts, they were 1% high and 2% for 50 bond lengths, and 1% high and 13% for 53 coordination numbers. Between like materials the Tauc gap did no better than predicting no change. There were too few cases to judge dielectric constant κ. No formation energy or thermal conductivity was compared.", "properties": {"density": {"bar": "met", "least_change_taken_as_resolved": "10%"}, "Young's modulus": {"bar": "missed, with an error in a change of 20%, against a bar of 13% and 44% for predicting no change", "least_change_taken_as_resolved": "22%"}, "refractive index": {"bar": "missed, with an error in a change of 11%, against a bar of 3.5% and 22% for predicting no change", "least_change_taken_as_resolved": "13%"}, "mean bond length": {"bar": "missed, with an error in a change of 2.7% among films, against a bar of 2% and 22% for predicting no change", "least_change_taken_as_resolved": "4%"}, "mean coordination number": {"bar": "missed, with an error in a change of 13% (15% among films), against a bar of 10% and 69% for predicting no change", "least_change_taken_as_resolved": "17%"}}, "failed": {"Tauc gap, between like materials": "an error in a change of 29%, against a bar of 9% and 24% for predicting no change"}}, "atoms_in_the_cell": {"Ge": 15, "Se": 85}, "density_g_per_cm3": 4.145, "youngs_modulus_gpa": 14.973, "mean_coordination": 2.3, "mean_bond_length_angstrom": 2.373, "formation_energy_ev_per_atom": -0.043, "bulk_modulus_gpa": 11.328, "shear_modulus_gpa": 5.85, "failures": [], "structure_from_the_learned_potential": {"cubic_cell_side_angstrom": 14.528, "positions_angstrom": {"Ge": [[7.931, 8.067, 8.659], [3.774, 8.838, 14.095], [1.215, 12.922, 2.989], [1.43, 10.798, 5.086], [1.998, 12.008, 13.901], [0.054, 7.264, 10.427], [2.268, 7.678, 7.701], [8.529, 4.568, 13.773], [0.195, 0.617, 13.598], [1.679, 4.376, 8.905], [5.776, 2.352, 13.347], [10.648, 3.264, 6.803], [7.269, 11.857, 8.631], [10.276, 6.553, 0.686], [1.7, 3.653, 12.487]], "Se": [[12.948, 3.999, 2.024], [8.165, 2.258, 13.51], [3.659, 7.4, 1.448], [1.592, 9.659, 13.61], [8.32, 11.848, 13.429], [5.725, 12.15, 5.633], [1.391, 2.243, 5.922], [11.654, 10.622, 5.501], [11.417, 7.61, 8.929], [6.256, 2.72, 9.845], [11.639, 9.362, 2.421], [0.582, 3.993, 2.956], [7.312, 5.396, 11.94], [0.957, 6.206, 3.687], [7.337, 7.417, 5.265], [10.994, 12.466, 4.225], [14.339, 12.801, 13.469], [7.555, 14.168, 3.781], [4.918, 4.584, 13.65], [3.001, 12.545, 1.474], [5.008, 1.394, 11.308], [1.266, 7.459, 1.773], [6.285, 6.289, 8.491], [0.061, 6.788, 12.79], [2.112, 8.37, 9.958], [8.013, 12.0, 6.402], [9.151, 8.105, 6.595], [10.893, 13.251, 0.368], [3.552, 11.785, 8.851], [11.135, 11.63, 7.57], [9.933, 8.619, 14.073], [3.01, 4.699, 10.828], [1.772, 2.068, 8.255], [5.149, 10.739, 0.089], [12.799, 2.527, 7.538], [10.927, 3.477, 10.368], [9.499, 4.292, 8.63], [6.473, 10.591, 12.64], [6.33, 9.745, 9.192], [12.799, 13.278, 7.426], [3.605, 12.81, 12.344], [14.033, 4.519, 12.769], [14.359, 0.28, 2.548], [9.573, 1.233, 6.027], [4.81, 1.352, 4.182], [9.191, 12.511, 9.895], [2.97, 5.475, 7.259], [2.293, 13.005, 5.119], [11.921, 7.016, 2.371], [11.155, 0.039, 12.914], [4.815, 0.873, 0.384], [5.828, 10.957, 3.659], [8.347, 1.007, 2.082], [1.446, 1.403, 11.764], [12.997, 9.011, 9.915], [8.203, 13.519, 11.772], [3.292, 3.111, 4.935], [8.207, 5.593, 1.367], [6.868, 12.544, 2.189], [4.648, 7.916, 12.059], [3.014, 9.096, 4.587], [11.74, 1.515, 9.392], [8.312, 9.501, 0.947], [7.671, 1.043, 8.984], [9.549, 7.846, 10.379], [1.314, 1.315, 1.045], [0.327, 10.343, 7.129], [10.79, 4.862, 5.078], [6.974, 7.72, 12.543], [2.813, 4.003, 0.024], [12.368, 14.199, 5.255], [10.638, 0.397, 1.981], [0.153, 8.064, 6.665], [10.866, 4.99, 13.55], [9.471, 9.843, 3.084], [14.032, 5.331, 9.109], [3.96, 9.041, 6.726], [7.369, 1.629, 6.708], [11.399, 3.131, 3.531], [12.596, 1.682, 13.687], [5.406, 13.362, 8.767], [2.301, 12.984, 10.387], [5.407, 2.346, 2.188], [14.509, 10.942, 3.216], [6.964, 5.412, 6.418]]}}, "structure_relaxed_by_dft": {"cubic_cell_side_angstrom": 14.621, "positions_angstrom": {"Ge": [[8.031, 8.082, 8.761], [3.74, 8.815, 14.149], [1.194, 12.996, 2.986], [1.437, 10.905, 5.14], [2.048, 12.067, 14.03], [0.07, 7.281, 10.543], [2.258, 7.772, 7.79], [8.599, 4.555, 13.803], [0.248, 0.582, 13.696], [1.693, 4.433, 8.978], [5.819, 2.311, 13.41], [10.665, 3.398, 6.72], [7.386, 11.848, 8.733], [10.346, 6.62, 0.596], [1.731, 3.633, 12.543]], "Se": [[12.998, 4.056, 1.973], [8.221, 2.244, 13.529], [3.591, 7.405, 1.431], [1.598, 9.723, 13.628], [8.262, 11.909, 13.54], [5.945, 12.186, 5.625], [1.415, 2.383, 5.955], [11.782, 10.646, 5.568], [11.533, 7.734, 8.938], [6.379, 2.685, 9.947], [11.691, 9.403, 2.407], [0.506, 4.051, 2.986], [7.338, 5.398, 11.996], [0.886, 6.283, 3.678], [7.303, 7.501, 5.413], [11.051, 12.508, 4.357], [14.471, 12.86, 13.624], [7.491, 14.285, 3.771], [4.964, 4.546, 13.734], [3.021, 12.564, 1.527], [5.038, 1.383, 11.353], [1.193, 7.501, 1.744], [6.342, 6.347, 8.639], [0.108, 6.766, 12.907], [2.114, 8.43, 10.073], [8.184, 12.085, 6.515], [9.183, 8.179, 6.669], [10.865, 13.344, 0.327], [3.692, 11.752, 9.094], [11.274, 11.664, 7.657], [9.939, 8.757, 14.194], [3.046, 4.713, 10.9], [1.776, 2.135, 8.266], [5.186, 10.608, 0.166], [12.819, 2.677, 7.483], [10.935, 3.737, 10.288], [9.466, 4.431, 8.512], [6.443, 10.571, 12.757], [6.418, 9.752, 9.314], [12.786, 13.421, 7.51], [3.661, 13.009, 12.572], [14.147, 4.5, 12.811], [14.437, 0.259, 2.534], [9.616, 1.336, 6.006], [4.945, 1.528, 4.191], [9.26, 12.579, 10.057], [2.971, 5.565, 7.333], [2.303, 13.119, 5.104], [11.986, 7.048, 2.299], [11.234, 0.039, 12.978], [4.871, 0.854, 0.385], [6.053, 10.968, 3.663], [8.367, 1.039, 2.088], [1.466, 1.376, 11.828], [13.094, 9.029, 10.092], [8.115, 13.541, 11.871], [3.43, 3.208, 5.073], [8.262, 5.656, 1.267], [7.09, 12.576, 2.165], [4.682, 7.926, 12.099], [3.025, 9.188, 4.656], [11.754, 1.76, 9.39], [8.307, 9.387, 1.081], [7.776, 1.035, 9.001], [9.688, 7.801, 10.449], [1.322, 1.323, 1.07], [0.347, 10.488, 7.204], [10.752, 4.989, 4.961], [6.997, 7.726, 12.628], [2.835, 3.968, 14.614], [12.519, 14.15, 5.22], [10.629, 0.351, 1.97], [0.145, 8.2, 6.771], [10.933, 5.004, 13.579], [9.563, 9.808, 3.178], [14.128, 5.394, 9.19], [3.973, 9.116, 6.791], [7.416, 1.621, 6.718], [11.329, 3.268, 3.404], [12.718, 1.623, 13.79], [5.508, 13.328, 8.842], [2.456, 13.073, 10.548], [5.37, 2.477, 2.114], [14.564, 11.016, 3.286], [6.944, 5.485, 6.524]]}}, "run_times": ["melt and quench on a learned NEP in LAMMPS, and an anneal on PET-MAD-S 1.6, 6 runs (100 atoms): 834 to 2,710 s each on 4 vCPUs (AMD EPYC, Intel Xeon).", "r²SCAN+rVV10 relaxation in VASP, 6 runs (100 atoms): 252 to 1,054 s each on 16 vCPUs (AMD EPYC, Intel Xeon).", "r²SCAN response to a field in VASP, 4 runs (100 atoms): 1,170 to 2,705 s each on 16 vCPUs (AMD EPYC, Intel Xeon).", "r²SCAN+rVV10 force constants in VASP, 4 runs (100 atoms): 428 to 719 s each on 16 vCPUs (AMD EPYC, Intel Xeon).", "r²SCAN+rVV10 elastic constants in VASP, 6 runs (100 atoms): 674 to 1,394 s each on 16 vCPUs (AMD EPYC, Intel Xeon).", "HSE06 levels in VASP, 4 runs (100 atoms): 200 to 323 s each on 16 vCPUs (AMD EPYC).", "r²SCAN optical spectrum in VASP, 4 runs (100 atoms): 406 to 716 s each on 16 vCPUs (AMD EPYC, Intel Xeon)."]}